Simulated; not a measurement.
{"formula": "RbNaIn2Br8", "space_group": "I-4m2", "property": "band gap", "method": {"name": "HSE06, without phonons or spin–orbit coupling, but for the values that name the coupling", "program": "dft"}, "notes": ["The change that spin–orbit coupling makes to the gap is from HSE06 made self-consistent with it."], "values": {"band_gap_eV": 4.07, "gap_type": "direct", "valence_top_at": "Γ", "conduction_bottom_at": "Γ", "least_direct_gap_eV": 4.07, "band_gap_with_spin_orbit_eV": 3.94, "least_direct_gap_with_spin_orbit_eV": 3.94}, "structure": {"cell": {"a": 10.395, "c": 8.63}, "sites": [["Rb", "2a", 0, 0, 0], ["Na", "2c", 0, 0.5, 0.25], ["In", "2b", 0, 0, 0.5], ["In", "2d", 0, 0.5, 0.75], ["Br", "8i", 0.1955, 0, 0.6725], ["Br", "8i", 0.3178, 0, 0.0587]], "relaxed_in": "r²SCAN+rVV10", "starting_structure": "a calculated one from the Alexandria database"}, "ground_state": {"method": "r²SCAN+rVV10", "program": "dft", "energy_above_hull_meV_per_atom": 84, "band_gap_eV": 3.41, "magnetic_order": "none"}, "notes_on_the_results": {"on_the_method": {"known_error": "In our tests on ten ionic halides to which it gave 4 to 6 eV, HSE06 was 1.1 to 2.6 eV narrower than the measured band gap."}}, "run_times": {"this_property": ["HSE06 single point with band energies, 2 runs (12 atoms): 21 s (2×2×2 k-mesh, bands at 3 k-points) and 22 s (3×3×3 k-mesh, bands at 6 k-points) on 16 vCPUs (Intel Xeon).", "r²SCAN+SOC single point with band energies (12 atoms, 3×3×3 k-mesh, with a search for the band edges over many further k-points): 17 s on 16 vCPUs (Intel Xeon).", "HSE06+SOC single point (12 atoms, 2×2×2 k-mesh): 48 s on 16 vCPUs (Intel Xeon).", "r²SCAN single point, 2 runs (12 atoms): 20 s (3×3×3 k-mesh) and 23 s (5×5×5 k-mesh) on 4 vCPUs (Intel Xeon).", "r²SCAN single point with band energies, 2 runs (12 atoms, 3×3×3 k-mesh): 20 s (bands at 38 k-points) and 22 s (bands at 21 k-points) on 4 vCPUs (Intel Xeon).", "Together these used 34 vCPU-minutes."]}}